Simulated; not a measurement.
{"formula": "LiPdF4", "space_group": "P2_1/c", "property": "relaxed structure and formation energy", "method": {"name": "r²SCAN", "program": "dft", "known_error": "On oxides and halides in our tests, it missed measured formation enthalpies by 0.07 eV per atom and volumes by 1% on average. Its competing phases and elements may have used any of our builds. Put on one zero, their energies agreed within 0.13 meV per atom in nine of ten, but about one magnetic run in fifty ended in another state."}, "notes": ["A learned potential took the relaxation's first steps, and DFT finished it. No distortion of lower symmetry was looked for, except any that an order of spins or orbitals brings, so the crystal may be unstable against one.", "The hull is built from a list of measured and predicted phases of these elements, in the same method. Most of those were relaxed by a learned potential and then loosely by DFT, which in a few left the potential's cell as it was.", "In our tests the cohesive energies of 22 transition metals missed by 0.4 eV per atom on average, and a compound carries its elements' errors in proportion.", "A label such as F1 counts that element's sites, in the structure's order.", "The formation energy is relative to bcc Li, fcc Pd (ferromagnetic in r²SCAN, unlike the real metal; the moments lower that metal by about 10 meV per Pd atom) and F₂ molecules.", "Our list of phases has no other structure of this formula, so none was compared.", "Its gap is called direct or indirect in the zone of the magnetic cell, which is twice as large as the crystal's primitive cell and folds its bands.", "r²SCAN can choose the wrong magnetic order, or give one to a crystal that really has none."], "caution": "Some of these results are doubtful; see the notes after them.", "structure": {"cell": {"a": 5.541, "b": 4.681, "c": 5.869, "beta": 113.98}, "sites": [["Li", "2a", 0, 0, 0], ["Pd", "2d", 0.5, 0, 0.5], ["F", "4e", 0.1637, 0.195, 0.3436], ["F", "4e", 0.3392, 0.7086, 0.6392]], "relaxed_in": "r²SCAN", "before_relaxation": {"source": "a calculated one from the Open Quantum Materials Database", "space_group": "P2_1/c", "cell": {"a": 5.433, "b": 4.609, "c": 5.861, "beta": 115.91}, "sites": [["Li", "2a", 0, 0, 0], ["Pd", "2d", 0.5, 0, 0.5], ["F", "4e", 0.1526, 0.2097, 0.3412], ["F", "4e", 0.3401, 0.7098, 0.6564]]}}, "values": {"formation_energy_eV_per_atom": -2.06, "energy_above_hull_meV_per_atom": 15, "cohesive_energy_eV_per_atom": 3.59, "band_gap_eV": 1.14, "gap_is_direct": false, "least_direct_gap_eV": 1.2, "density_g_per_cm3": 4.52, "volume_Å3_per_atom": 11.59, "magnetic_order": "antiferromagnetic", "kind_of_order_is_decided_in_this_method": true, "net_moment_μB_per_formula_unit": 0.0, "dimensions_of_bonding": 3, "is_polar": false, "nearest_neighbours_Å": {"Pd–F": 1.94, "Li–F": 1.98}, "neighbours": {"Li": "6 F (2 at 1.98, 2 at 2.06 and 2 at 2.09 Å) [LiF₆ octahedron, angles 81 to 99°]", "Pd": "6 F (2 at 1.94, 2 at 1.98 and 2 at 2.17 Å) [PdF₆ octahedron, uneven bonds, angles 79 to 101°]", "F1": "1 Pd at 1.94 Å and 2 Li at 2.06 and 2.09 Å", "F2": "1 Li at 1.98 Å and 2 Pd at 1.98 and 2.17 Å"}, "shortest_distances_of_other_pairs_Å": {"Li–Pd": 3.11, "Li–Li": 3.75, "Pd–Pd": 3.75}, "lowest_mixture_of_other_formulas": [{"formula": "Li2PdF6", "space_group": "P4_2/mnm", "share_of_atoms": 0.75, "formation_energy_eV_per_atom": -2.296, "structure_is_from": "the Materials Project"}, {"formula": "PdF2", "space_group": "Pa-3", "share_of_atoms": 0.25, "formation_energy_eV_per_atom": -1.412, "structure_is_from": "the Materials Project"}], "energy_above_that_mixture_meV_per_atom": 15}, "notes_on_the_results": {"notes": ["Through its 6 F, Li shares edges with 2 Pd, and corners with 4 Li (Li–F–Li 129°) and 4 Pd. Through its 6 F, Pd shares edges with 2 Li, and corners with 4 Li and 4 Pd (Pd–F–Pd 130°).", "The PdF₂ in the mixture lies 2 meV per atom below its usual form, which is in space group P4_2/mnm (COD 2310524).", "Without a U, the gap in r²SCAN of a compound with moments on an open d shell can be several times too narrow."]}, "run_times": {"relaxation_and_ground_state": ["The learned potential PET-MAD, first guess at the structure, which DFT may not use (12 atoms): 12 s on 4 vCPUs (AMD EPYC).", "r²SCAN single point, 9 runs (12 atoms): from 12 s (120 k-points, light settings) to 29 s (160 k-points, spin-polarised, light settings) on 4 vCPUs (Intel Xeon), summing to 3.3 min.", "r²SCAN single point, 12 runs (spin-polarised): from 7 s (24 atoms, 60 k-points, light settings) to 30 s (24 atoms, 72 k-points, light settings) on 16 vCPUs, summing to 3.1 min.", "r²SCAN relaxation, 2 runs (spin-polarised): 25 s (24 atoms, 36 k-points, 9 steps) and 66 s (12 atoms, 294 k-points, 13 steps) on 16 vCPUs (Intel Xeon).", "r²SCAN single point with band energies, 3 runs (24 atoms, 144 k-points, spin-polarised): from 13 s (bands at 9 k-points) to 35 s (bands at 87 k-points) on 16 vCPUs (Intel Xeon), summing to 80 s.", "Together these used 1.8 vCPU-hours."]}}